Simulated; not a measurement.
{"formula": "Cs3PrTb2S6", "space_group": "C2/m", "property": "Bader charges", "method": {"name": "r²SCAN+rVV10, with Bader's analysis of the density", "program": "our DFT code", "known_error": "In our tests on ten compounds of lanthanides with 4f in the core, our DFT code's charge on the lanthanide was 0.03 to 0.08 e higher than VASP's, and no other element's differed by more."}, "notes": ["A Bader charge is not an oxidation state: in a salt it's usually smaller, and in an alloy it also counts how the atoms share the space.", "Our own script averages the atoms' charges, and gives any maximum of the density on a bond between two like atoms of a non-metal or metalloid to those atoms.", "The remaining notes are on the crystal's structure and ground state.", "Pr and Tb are calculated as trivalent, with their 4f electrons held in the core, so those moments and levels are left out. Their PAW files are pslibrary's, regenerated with an added f projector that was set by agreement with VASP.", "The gap in r²SCAN+rVV10 is usually too narrow, but the 4f levels that are left out, above all Pr's and Tb's, can really lie inside a wide gap, and make the real one narrower still."], "values": {"mean_charges_e": {"Cs": 0.79, "Pr": 1.97, "Tb": 1.97, "S": -1.38}, "mean_basin_volumes_Å3": {"Cs": 35.7, "Pr": 20.0, "Tb": 16.5, "S": 32.7}}, "structure": {"cell": {"a": 7.154, "b": 12.392, "c": 8.385, "beta": 106.52}, "sites": [["Cs", "2a", 0, 0, 0], ["Cs", "4g", 0, 0.3351, 0], ["Pr", "2d", 0, 0.5, 0.5], ["Tb", "4h", 0, 0.1668, 0.5], ["S", "4i", 0.2186, 0, 0.6851], ["S", "8j", 0.2336, 0.3284, 0.6859]], "relaxed_in": "r²SCAN+rVV10", "starting_structure": "a calculated one from the Alexandria database"}, "ground_state": {"method": "r²SCAN+rVV10", "program": "our DFT code", "energy_above_hull_meV_per_atom": 6, "magnetic_order_without_4f_moments": "none"}, "run_times": {"this_property": ["Our DFT code, r²SCAN+rVV10 single point with Bader charges (12 atoms, 108 k-points): 20 s on 16 vCPUs (Intel Xeon)."]}}